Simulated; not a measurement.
{"formula": "Bi2Ti4O11", "space_group": "C2/c", "property": "point defect", "of": {"defect": "interstitial Ti"}, "method": {"name": "DD-RSH-CAM supercell at one k-point, with the atoms held where r²SCAN left them after a search in PBEsol, and corrected for its size", "program": "Our DFT code for the hybrid's energies, with VASP 6.6.1 for the search and the defect's orbitals, our DFT code for the band gap and the permittivities, and pydefect 0.10.1 for the correction", "known_error": "This sort of defect wasn't checked systematically, but donors' levels deeper than 0.1 eV were 0.4 eV from measured ones on average, and anion vacancies' 0.2 eV. Those checks against measurement, and any on this hybrid's levels in the notes, took its energies from VASP, and weren't repeated with our DFT code's, which are used here."}, "notes": ["Charges from +4 to 0 were calculated, in a supercell of 102 atoms whose images lie 9.3 Å apart. There, at one mean-value k-point, away from Γ, VASP relaxed 15 defect structures with PBEsol, and then, with r²SCAN, the best at each charge that the defect held. A relaxation stops, often at its first step in the second functional, once it is predicted to gain under 4 meV more in the first or 8 meV in the second, and that gain is counted. One that runs out of steps may have up to 50 meV left. The size correction (after Kumagai and Oba) uses a static permittivity of 28 to 72 by axis.", "Each charge's spin was chosen at a k-point that splits degenerate levels, and in PBEsol unless another came close there, so a higher one may be the true one. Only its likeliest places were calculated, so a lower one may have been missed. Only the nearest neighbours are listed, so longer bonds may be left out."], "caution": "Some of these results are doubtful; see the notes after them.", "values": {"host_band_gap_eV": 4.46, "stable_charges": null, "transition_levels": [{"charges": "+4/+3", "above_valence_band_eV": 3.73, "below_conduction_band_eV": 0.73}, {"charges": "+3/0", "above_valence_band_eV": null, "below_conduction_band_eV": null}]}, "structure": {"cell": {"a": 14.673, "b": 3.805, "c": 15, "beta": 93.01}, "sites": [["Bi", "8f", 0.1788, 0.1717, 0.3197], ["Ti", "8f", 0.0522, 0.2508, 0.6403], ["Ti", "8f", 0.1464, 0.26, 0.0171], ["O", "4e", 0, 0.7718, 0.25], ["O", "8f", 0.054, 0.2496, 0.9254], ["O", "8f", 0.0786, 0.2519, 0.1285], ["O", "8f", 0.1376, 0.2469, 0.5345], ["O", "8f", 0.1839, 0.259, 0.7228], ["O", "8f", 0.2308, 0.2335, 0.9171]], "relaxed_in": "r²SCAN", "starting_structure": "a measured one from the Crystallography Open Database"}, "ground_state": {"method": "r²SCAN", "program": "our DFT code", "energy_above_hull_meV_per_atom": 0, "magnetic_order": "none"}, "notes_on_the_results": {"notes": ["VASP then ran DD-RSH-CAM on six of the defect's structures and on the perfect cell, with the atoms held. Those are the states that were stable in r²SCAN or might become so, with any other spin that lay lowest in PBEsol but that neither of the two could hold, and the hybrid hasn't tested any other charge. The valence-band top is the perfect cell's highest level, moved by r²SCAN's step from its k-point to the true top, and the gap of 4.5 eV is DD-RSH-CAM's by our DFT code. These values leave out spin–orbit coupling, which hardly changes the ground state's gap. DD-RSH-CAM's share of exact exchange falls from 100% at short range to 17% at long range, which is the inverse of the crystal's electronic permittivity, and is half way between at 0.3 Å. Where a band edge is made of d levels whose shell isn't full, DD-RSH-CAM's gap can be far too wide: by 1 to 3 eV in the monoxides from MnO to NiO (Liu et al., 2020, J. Phys.: Condens. Matter 32, 015502). In our tests it is 0.7 eV too wide in TiO₂, whose shell is empty, and in LiCoO₂, whose cobalt has no moment, it is 6.5 eV where HSE06 gives 4.2. Our DFT code then ran each of VASP's DD-RSH-CAM supercells again, with its own PAW files, starting from VASP's spins, and sought no other spin. The hybrid's energies and forces, the potentials for its size corrections and the perfect cell's levels are all our DFT code's. VASP's runs give only the shapes and heights of the defect's orbitals, which decide whether a state counts, and the atoms' shares of the spin.", "As the Fermi level rises through the gap, the defect's charge seems to go from +4 to +3, then 0. (+4/+3) lies 3.73 eV above the valence-band top and 0.73 eV below the conduction-band bottom. (+3/0) isn't settled: at a charge of +2, a further electron may well be held like the one before it, but this method can't show by how much. Whatever that state's energy, the charges +3 and +1 cross 4.09 eV above the valence-band top and 0.36 eV below the conduction-band bottom. The charge of 0 may not be stable at all, since the state at a charge of +2 may lie lower. No negative state was found to be stable in the gap.", "Counting from the valence-band top, the study from r²SCAN's energies, in HSE06's gap of 3.6 eV, has (+4/0) at 3.16 eV. That puts (+4/0) 0.44 eV below HSE06's conduction-band bottom. That study's figures are by VASP.", "At a charge of +4, it has 5 O at 1.80 to 2.18 Å, and 2 Bi atoms have moved 0.9 to 1.1 Å away from it. At a charge of +3, with one unpaired electron and 75% of the atoms' spin on one Ti, it has 5 O at 1.82 to 2.14 Å, and 2 Bi atoms have moved 1.0 to 1.1 Å away from it. At a charge of 0, it has 4 O at 2.00 to 2.03 Å.", "At a charge of +3, DD-RSH-CAM leaves a force of 1.7 eV/Å, net of any in the perfect cell, on an atom, so that state might gain up to some tenths of an eV by relaxing.", "Where Ti has a partly filled d or f shell, its levels are less sure, since its structures and spins come from semilocal functionals, and a hybrid too can misplace such a shell. No run was made at a negative charge, since the search stops where PBEsol shows no level of the defect's own for more electrons, so such a state isn't ruled out.", "These further numbers aren't settled. By DD-RSH-CAM's own states, at +4, +3, +2, +1 and 0, (+3/0) lies 0.51 eV below the conduction-band bottom, and (+3/+2) lies 0.01 eV inside the conduction band.", "The remaining notes are on the crystal's structure and ground state.", "Without spin–orbit coupling, a wide gap in r²SCAN of an oxide of Bi is typically within about 10% of the measured edge of absorption."]}, "run_times": {"this_property": ["Our DFT code, r²SCAN DFPT permittivity and Born charges with their ground state (34 atoms, 48 k-points, further k-points of its own for the field's response): 85 s on 16 vCPUs (AMD EPYC).", "Our DFT code, RPA@r²SCAN dielectric matrix at one q-point with its ground state (34 atoms, 3 k-points, 1,744 empty bands, 150 eV screening cutoff): 81 s on 16 vCPUs (AMD EPYC).", "Our DFT code, DD-RSH-CAM single point (34 atoms, 24 k-points): 4.2 min on 16 vCPUs (AMD EPYC).", "Our DFT code, DD-RSH-CAM's screened stand-in single point with band energies (34 atoms, 24 k-points, bands at 3 k-points): 6.6 min on 16 vCPUs (AMD EPYC).", "Our DFT code, r²SCAN single point (34 atoms, 24 k-points): 19 s on 4 vCPUs (AMD EPYC).", "Our DFT code, HSE06 single point with band energies (34 atoms, 24 k-points, bands at 3 k-points): 5.1 min on 16 vCPUs (AMD EPYC).", "Our DFT code, r²SCAN single point with band energies (34 atoms, 54 k-points, bands at 4 k-points): 12 s on 16 vCPUs (AMD EPYC).", "Our DFT code, r²SCAN DFPT Γ-point phonons, permittivity and Born charges with their ground state (34 atoms, 48 k-points, further k-points of its own for the field's response): 2.9 min on 16 vCPUs (AMD EPYC).", "Our DFT code, r²SCAN DFPT Γ-point phonons with their ground state (34 atoms, 150 k-points): 6.1 min on 16 vCPUs (AMD EPYC).", "pydefect, finite-size charge corrections, 35 runs: 2 to 11 s each on 4 vCPUs, summing to 1.9 min.", "Our DFT code, DD-RSH-CAM single point of a supercell, 7 runs (1 k-point): from 8.1 min (103 atoms) to 59 min (103 atoms, spin-polarised) on 4 vCPUs (Intel Xeon), summing to 3.2 h.", "Its runs, timed or not, include those on the perfect crystal, and the semilocal search for the defect's structures."]}}